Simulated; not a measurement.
{"fragment": "CH3CH2CH3", "formula": "C3H8", "face": "TiN(100)", "about": "Part of a network of reactions for the thermal atomic layer deposition of TiN on itself. The slab was cut from the crystal at rev-vdW-DF2's lattice (a = 4.230 Å), and is 6.4 Å thick, with its lowest 50% of atoms held and N and Ti outermost. In rev-vdW-DF2 it had the lowest surface energy of 6 endings with the film's own formula, of 6 low-index faces that aren't polar, each in its smallest cell. In rev-vdW-DF2's tests of this slab with Cl, CO and an adatom, a finer k-mesh than the energies' moved an energy of adsorption by up to 0.03 eV (1.4%), a wider cell (where the site was the same) by 0.010 eV (0.5%), and more held layers by 0.12 eV (6.2%), where the percentages are of those energies' mean size. Its low work function can bring the program's warning of density in the vacuum, but 7.5 Å more vacuum moved the energies of NH₃, NH₂ and Br by under 0.001 eV (0.1% of their binding). Vibrations are taken on a rigid slab, so by the reduced mass the stretch of a bond to one of its N, other than H's, can be a quarter or more too low.", "method": "Plane-wave PAW DFT. rev-vdW-DF2 made the structures and vibrations, from starts that learned potentials proposed, and r²SCAN+rVV10, optB88-vdW and RPBE are single points on those structures. optB88-vdW is close kin to rev-vdW-DF2, so their agreement shows little, and RPBE has no dispersion, so it binds large fragments too weakly. A star marks what is adsorbed. Each fragment is alone in its cell on a clean face, where a film that grows is crowded and rough. Energies are electronic, with no zero-point energy unless they say so. The slab is Ti48N48, with its lowest 48 atoms held, in a cell of 1.07 nm² by 25 Å, with a dipole correction. Its k-mesh is 2×2 shifted for structures and 3×3 for energies, which are extrapolated from a Gaussian smearing of 0.2 eV. Each energy had a search for lower electronic states. rev-vdW-DF2's also tested for a magnet, and the other methods have spin only where it found one. Free molecules and solids were relaxed in rev-vdW-DF2 too, in cells and meshes of their own, and each method has one cutoff for them and the slab. Atoms count as bonded within 1.22 times the sum of their covalent radii plus 0.1 Å, and hollows of different stacking aren't told apart. Wavenumbers are with the slab held still, so by the reduced mass the stretch of a bond to one of its atoms is too low, by up to about half where that atom is much the lighter.", "search": "The learned potential PET-MAD relaxed 112 starts, which were made by docking it at random sites. It then tried 64 changes to the lowest. Another learned potential relaxed 144 more starts. DFT relaxed 5 of the proposed structures.", "known_errors": ["Against 9 binding energies of H, O and small molecules on Ru, Rh and Ir, derived from measurements, the mean absolute error was 0.33 eV (29% of the mean size) in rev-vdW-DF2, 0.49 (43%) in r²SCAN+rVV10, 0.33 (29%) in optB88-vdW and 0.29 (25%) in RPBE. In rev-vdW-DF2, all of them were too strong. RPBE's error is mostly that of NH₃ and two alkanes, which it binds too weakly or not at all. In rev-vdW-DF2, 7 differences between them of over 0.2 eV (0.61 on average) were 25% off, and 100% had the right sign. So rev-vdW-DF2 missed our pass mark (0.2 eV and 25%, with differences under 50% off and 85% right in sign). Trends between faces are barely tested. No measured case had a halogen, a precursor or a large ligand, or was on Mo or a compound.", "A random 75 early fragments were searched again, about three times as hard and from another seed. In rev-vdW-DF2 that found a state over 0.1 eV lower (3% of a mean formation energy) in 6 of them, by at most 0.8 eV. The larger ones among them had had about 50 to 65 starts on PET-MAD, where later ones have 112."], "adsorption_energy_eV": {"reaction": "CH3CH2CH3(g) → CH3CH2CH3*", "rev-vdW-DF2": -0.35, "r²SCAN+rVV10": -0.43, "optB88-vdW": -0.45, "RPBE": 0.23, "range": "0.68 eV, 186% of their mean size (0.10 eV without RPBE)", "signs": "differ, but only by RPBE's"}, "formation_energy_eV": {"reaction": "3 CH4(g) → CH3CH2CH3* + 2 H2(g)", "rev-vdW-DF2": 0.98, "r²SCAN+rVV10": 1.08, "optB88-vdW": 0.88, "RPBE": 1.83, "range": "0.95 eV, 80% of their mean size (0.20 eV without RPBE)", "signs": "agree"}, "desorption": {"about": "Whole, by detailed balance with an ideal gas, assuming that every collision sticks with no barrier, on 15 sites a nm². It may react sooner. The adsorbate's atoms vibrate harmonically on a rigid slab, with imaginary modes and those under 50 cm⁻¹ raised to that, which understates the entropy of what is loosely bound.", "°C": [200, 300, 400], "rev-vdW-DF2_zero_point_change_on_adsorbing_eV": 0.01, "free_energy_of_adsorption_at_10_Pa_eV": {"rev-vdW-DF2": [0.76, 0.98, 1.19], "r²SCAN+rVV10": [0.67, 0.89, 1.11], "optB88-vdW": [0.66, 0.87, 1.09]}, "log10_rate_constant_per_s": {"rev-vdW-DF2": [12.1, 12.6, 12.9], "r²SCAN+rVV10": [11.3, 11.9, 12.3], "optB88-vdW": [11.1, 11.7, 12.2], "range": [1.0, 0.9, 0.7]}, "unbound_at_this_structure_or_too_weakly_bound_for_a_rate_in": ["RPBE"]}, "in_rev-vdW-DF2": {"bonded": "no bond to the slab", "bonds_to_the_slab_Å": "none, and the nearest contact is 2.42 Å", "own_bonds_Å": {"C1–C5": 1.52, "C5–C8": 1.52}, "bader_charge_e": -0.04, "bader_charges_e": {"C1": 0.02, "C5": 0.08, "C8": 0.03}, "work_function_eV": {"clean": 3.17, "with_it": 2.96}, "largest_move_of_a_slab_atom_Å": 0.02, "wavenumbers_cm-1": "36 41 63 75 89 154 242 283 366 698 861 863 903 1038 1142 1152 1233 1308 1341 1358 1418 1428 1445 1445 1460 2854 2906 2913 2943 2973 2981 3004 3004", "poses_and_their_eV_above_it_on_the_structures_mesh": [["no bond to the slab", 0.0], ["no bond to the slab", 0.02]], "structure_Å": "C1 0.00 0.00 3.27; H2 -1.00 0.42 3.12; H3 0.01 -0.52 4.25; H4 0.18 -0.77 2.50; C5 1.08 1.08 3.22; H6 0.98 1.65 2.27; H7 0.91 1.82 4.01; C8 2.49 0.51 3.33; H9 2.67 -0.25 2.56; H10 3.26 1.30 3.22; H11 2.64 0.03 4.31"}, "run_times": ["a search for a fragment's poses with the learned potential PET-MAD (107 atoms): 434 s on 16 vCPUs (AMD EPYC).", "relaxations with a learned potential, and not DFT (107 atoms): 22 s on one shared H100.", "rev-vdW-DF2 relaxation of a slab, 6 runs (96 to 107 atoms): 72 to 404 s each on 16 vCPUs (AMD EPYC, Intel Xeon).", "rev-vdW-DF2 single point on a slab, with a search for lower electronic states, 3 runs (96 to 107 atoms): 53 to 1,322 s each on 16 vCPUs (AMD EPYC, Intel Xeon).", "r²SCAN+rVV10 single point on a slab, with a search for lower electronic states, 2 runs (96 to 107 atoms): 141 to 192 s each on 16 vCPUs (AMD EPYC).", "optB88-vdW single point on a slab, with a search for lower electronic states, 2 runs (96 to 107 atoms): 53 to 183 s each on 16 vCPUs (AMD EPYC).", "RPBE single point on a slab, with a search for lower electronic states, 2 runs (96 to 107 atoms): 125 to 153 s each on 16 vCPUs (Intel Xeon).", "rev-vdW-DF2 force constants of an adsorbate by finite differences in the DFT code, 2 runs (107 atoms): 785 to 1,940 s each on 16 vCPUs (AMD EPYC, Intel Xeon)."]}